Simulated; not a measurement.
{"formula": "CeCrF5", "space_group": "C2/c", "property": "orbital make-up of the electronic states", "method": {"name": "r²SCAN+U (U = 1 eV on Ce and 1 eV on Cr), with Löwdin's projections of the states", "program": "dft", "known_error": "We haven't tested it with a U on an f shell, and without a U another choice of orbitals often changes a share by 10 to 60% of itself, and typically moves a centre by 0.1 eV, or by 0.3 for an early metal's d and 0.7 for a metal's p."}, "notes": ["The DFT code projects the states on free atoms' orbitals, made orthogonal by Löwdin's method, and our own script averages over energy, so counts and shares are approximate.", "A shell's centre is the mean energy of the middle 80% of its filled states, over all its element's atoms, and its marks are the means around their 10% and 90% points. Its count includes its share of the bonds, so a formally empty shell has one too.", "What a shell has below the lowest energy that is counted, as in the 2s bands of N, O and F, is left out, so its count can be short.", "Energies are from the valence-band top, and states are counted down to −12 eV. A shell may have gaps between its marks, so its centre is a mean and needn't be a level. Weight in a distant band can pull a mark far out, and the centre too.", "The U lowers the filled states of the shell that it acts on and raises the empty ones, so these figures depend on its size.", "The shares of the highest filled and the lowest empty state are means over any states that are degenerate with them. Those within 0.3 eV can differ, since a flatter band nearby can outweigh that state.", "The rest of the states lies in shells that aren't named, such as most elements' outer s, or in no orbital, as between the atoms. Most metals' empty p shells aren't projected on, so their neighbours' counts and shares take in part of that weight.", "The d shell of Ce is wide enough to take in part of the neighbours' states, so its weight in the filled states can be too high.", "These states are calculated without spin–orbit coupling, which would split Ce 4f.", "The remaining notes are on the crystal's structure and ground state.", "In our tests on five chlorides and bromides, the gap in r²SCAN with a U was up to 1.5 eV too narrow. We have tested no fluoride, whose gap may be several eV too narrow.", "r²SCAN+U can choose the wrong magnetic order, or give one to a crystal that really has none."], "caution": "The crystal's structure or ground state is in some doubt; see the notes after the results.", "values": {"filled_shells": {"Ce 5d": {"electrons_per_atom": 0.9, "centre_eV": -6.44, "lower_mark_eV": -7.3, "upper_mark_eV": -5.3}, "Ce 4f": {"electrons_per_atom": 1.2, "centre_eV": -0.55, "lower_mark_eV": -4.7, "upper_mark_eV": -0.2}, "Cr 3d": {"electrons_per_atom": 4.3, "centre_eV": -1.6, "lower_mark_eV": -6.4, "upper_mark_eV": -0.1}, "F 2p": {"electrons_per_atom": 5.6, "centre_eV": -5.88, "lower_mark_eV": -7.1, "upper_mark_eV": -5.1}}, "shares_within_0.3_eV_of_the_valence_band_top_percent": {"Ce 4f": 49, "Cr 3d": 42, "F 2p": 5, "the rest": 3}, "shares_within_0.3_eV_of_the_conduction_band_bottom_percent": {"Ce 4f": 90, "Cr 3d": 6, "F 2p": 2, "Ce 5d": 1, "the rest": 1}, "shares_of_the_highest_filled_state_percent": {"Cr 3d": 81, "F 2p": 11, "Ce 5d": 1, "Ce 4f": 1, "the rest": 5}, "shares_of_the_lowest_empty_state_percent": {"Ce 4f": 47, "Cr 3d": 42, "F 2p": 2, "the rest": 9}, "other_spins_edge_below_the_valence_band_top_eV": 4.87, "other_spins_edge_above_the_conduction_band_bottom_eV": 0.89, "top_and_bottom_have_opposite_spins": false}, "structure": {"cell": {"a": 9.184, "b": 7.348, "c": 7.625, "beta": 113.32}, "sites": [["Ce", "4e", 0, 0.4429, 0.25], ["Cr", "4a", 0, 0, 0], ["F", "4e", 0, 0.1046, 0.25], ["F", "8f", 0.0128, 0.3217, 0.9643], ["F", "8f", 0.2295, 0.0364, 0.6214]], "relaxed_in": "r²SCAN+U (U = 1 eV on Ce and 1 eV on Cr)", "starting_structure": "a calculated one from the Alexandria database"}, "ground_state": {"method": "r²SCAN+U", "program": "dft", "energy_above_hull_meV_per_atom": 90, "magnetic_order": "ferromagnetic", "kind_of_order_is_decided_in_this_method": false}, "notes_on_the_results": {"notes": ["The remaining notes are on the crystal's structure and ground state.", "The lowest calculated mixture of competing phases rests on the fitted energy of Cr, with which that metal's compounds are usually off by 0.1 eV for each of its atoms, and seldom by over 0.3. Alloys and other metal-rich compounds of Cr are left out in r²SCAN+U, and one of them might lower the mixture.", "The magnetic order is undecided, since the lowest states are too close to rank with confidence.", "The electrons with a U may settle in several states, and this is the lowest that a search found in this cell."]}, "run_times": {"this_property": ["r²SCAN+U single point with density of states (14 atoms, 100 k-points, 800-point k-mesh for the density of states, spin-polarised): 71 s on 16 vCPUs (Intel Xeon)."]}}